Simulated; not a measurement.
{"formula": "BaSrNi2As4", "space_group": "Amm2", "property": "orbital make-up of the electronic states", "method": {"name": "r²SCAN, with Löwdin's projections of the states", "program": "our DFT code", "known_error": "In our tests on 61 crystals, our DFT code and VASP agreed within 0.05 eV on a centre and 1 point on a share nine times in ten, but another choice of orbitals often changes a share by 10 to 60% of itself, and typically moves a centre by 0.1 eV, or by 0.3 for an early metal's d and 0.7 for a metal's p."}, "notes": ["Our DFT code projects the states on free atoms' orbitals, made orthogonal by Löwdin's method, and our own script averages over energy, so counts and shares are approximate.", "A shell's centre is the mean energy of the middle 80% of its filled states, over all its element's atoms, and its marks are the means around their 10% and 90% points. Its count includes its share of the bonds, so a formally empty shell has one too.", "Energies are from the Fermi level, and states are counted down to −12 eV, or −17 for Ba 5p, As 4s and As 4p. A shell may have gaps between its marks, so its centre is a mean and needn't be a level. Weight in a distant band can pull a mark far out, and the centre too.", "Densities of states are of both spins, and are converged to about 5%, except beside narrow peaks and in dips. Those at the Fermi level are averaged over about 0.1 eV, so beside a steep edge they take in its tail.", "The rest of the states lies in shells that aren't named, such as most elements' outer s, or in no orbital, as between the atoms. Most metals' empty p shells aren't projected on, so their neighbours' counts and shares take in part of that weight.", "The empty d shells of Ba and Sr are projected on for the shares, and not for the counts.", "The d shells of Ba and Sr are wide enough to take in part of the neighbours' states, so their weight at the Fermi level can be too high.", "These states are calculated without spin–orbit coupling, which would split Ba 5p."], "structure": {"cell": {"a": 4.437, "b": 4.532, "c": 16.574}, "sites": [["Ba", "2a", 0, 0, 0], ["Sr", "2b", 0.5, 0, 0.2107], ["Ni", "2a", 0, 0, 0.7927], ["Ni", "2b", 0.5, 0, 0.4129], ["As", "2a", 0, 0, 0.3527], ["As", "2a", 0, 0, 0.6509], ["As", "2b", 0.5, 0, 0.5625], ["As", "2b", 0.5, 0, 0.8517]], "relaxed_in": "r²SCAN", "starting_structure": "a calculated one from the Open Quantum Materials Database"}, "values": {"filled_shells": {"Ba 5p": {"electrons_per_atom": 6.0, "centre_eV": -13.19, "lower_mark_eV": -13.8, "upper_mark_eV": -11.1}, "Ni 3d": {"electrons_per_atom": 8.9, "centre_eV": -1.95, "lower_mark_eV": -3.5, "upper_mark_eV": -0.8}, "As 4s": {"electrons_per_atom": 1.8, "centre_eV": -11.05, "lower_mark_eV": -13.1, "upper_mark_eV": -6.4}, "As 4p": {"electrons_per_atom": 3.9, "centre_eV": -3.27, "lower_mark_eV": -6.3, "upper_mark_eV": -0.8}}, "states_at_the_fermi_level_per_eV_per_atom": 0.35, "mean_states_per_eV_per_atom_in_ranges_from_the_fermi_level": {"−1.5 to 0 eV": 0.75, "−0.3 to 0 eV": 0.45, "0 to 0.3 eV": 0.28, "0 to 1.5 eV": 0.36}, "shares_at_the_fermi_level_percent": {"As 4p": 44, "Ni 3d": 35, "Ba 5d": 6, "Sr 4d": 5, "As 4s": 4, "the rest": 5}, "states_at_the_fermi_level_per_eV_per_atom_of_its_element": {"Ba 5d": 0.17, "Sr 4d": 0.13, "Ni 3d": 0.49, "As 4s": 0.03, "As 4p": 0.3}}, "ground_state": {"method": "r²SCAN", "program": "our DFT code", "energy_above_hull_meV_per_atom": 21, "magnetic_order": "none"}, "notes_on_the_results": {"notes": ["Within 1.5 eV of the Fermi level the density of states, per eV and atom and averaged over about 0.1 eV, is highest (1.41) at the lower end of that range. Within 1.5 eV of the Fermi level it is lowest (0.27) at +0.15 eV."]}, "run_times": {"this_property": ["Our DFT code, r²SCAN single point with density of states, 2 runs (8 atoms, 8×8×8 k-mesh, 15×15×15 k-mesh for the density of states): 39 to 64 s each on 16 vCPUs (AMD EPYC).", "Of these, the runs added for the analysis of the shells (methods run: r²SCAN) used 17 vCPU-minutes.", "Of these, the runs added for the analysis of the Fermi level (methods run: r²SCAN) used 10 vCPU-minutes.", "A calculation may also rest on runs that weren't added for it."]}}